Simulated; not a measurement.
{"formula": "GdScO3", "space_group": "P6_3/mmc", "property": "lattice thermal conductivity", "of": {"temperature_K": 300}, "method": {"name": "harmonic phonons by finite displacements in r²SCAN", "program": "Our DFT code for the forces and phonopy 4.13 for the interpolation, with our own scripts for the force constants and sums", "known_error": "In our tests of r²SCAN, 11 of 136 crystals with a measured structure had an imaginary mode, and in 7 crystals whose lowest mode was at 20i to 73i cm⁻¹, VASP's lay within 9 cm⁻¹ of it."}, "notes": ["Its magnetic state has less symmetry than its space group, as has any distortion that comes with it, which can split modes, and where it makes two kinds of one named point, the softer is listed.", "The remaining notes are on the crystal's structure and ground state.", "The gap in r²SCAN is typically 20 to 30% too narrow, by our tests.", "r²SCAN can choose the wrong magnetic order, or give one to a crystal that really has none."], "caution": "Some of these results are doubtful; see the notes after them.", "structure": {"cell": {"a": 3.611, "c": 12.298}, "sites": [["Gd", "2a", 0, 0, 0], ["Sc", "2c", "1/3", "2/3", 0.25], ["O", "2b", 0, 0, 0.25], ["O", "4f", "1/3", "2/3", 0.0836]], "relaxed_in": "r²SCAN", "starting_structure": "a calculated one from the Alexandria database"}, "values": {"conductivity_W_per_m_K": null}, "ground_state": {"method": "r²SCAN", "program": "our DFT code", "energy_above_hull_meV_per_atom": 42, "magnetic_order": "antiferromagnetic"}, "notes_on_the_results": {"notes": ["No conductivity was calculated, since the Boltzmann equation needs every phonon to be real.", "There are imaginary modes at 4 of the 6 wavevectors that were calculated. The lowest calculated mode is 69i cm⁻¹ at M. It has 80% of its kinetic energy on Gd and 20% on O, and moves the atoms mostly along c. O moves furthest. So the crystal would distort at 0 K, unless zero-point motion prevents it. Heat can make such a structure stable, which harmonic phonons can't show.", "The remaining notes are on the crystal's structure and ground state.", "The crystal lies 42 meV per atom above another structure of this formula, a measured one (COD 1539552) in space group Pnma."]}, "run_times": {"this_property": ["Our DFT code, r²SCAN single point (20 atoms, 48 k-points, spin-polarised): 48 s on 4 vCPUs (AMD EPYC).", "Our DFT code, r²SCAN single point, 46 runs (spin-polarised): from 18 s (20 atoms, 48 k-points) to 81 s (40 atoms, 24 k-points) on 16 vCPUs (AMD EPYC), summing to 34 min.", "Our DFT code, PBEsol single point (20 atoms, 36 k-points, spin-polarised): 17 s on 4 vCPUs (AMD EPYC).", "Our DFT code, PBEsol single point (20 atoms, 162 k-points, spin-polarised): 10 s on 16 vCPUs (AMD EPYC).", "Our DFT code, PBEsol relaxation (20 atoms, 36 k-points, spin-polarised, 6 steps): 12 s on 16 vCPUs (AMD EPYC).", "Our DFT code, PBEsol single point with band energies, 2 runs (20 atoms, 162 k-points, spin-polarised): 12 s (bands at 9 k-points) and 18 s (bands at 78 k-points) on 16 vCPUs (AMD EPYC).", "Our DFT code, PBEsol DFPT permittivity and Born charges with their ground state (20 atoms, 64 k-points, spin-polarised): 3.7 min on 16 vCPUs (AMD EPYC).", "phonopy, phonon spectrum and thermal properties from given force constants (10 atoms): 4 s on 4 vCPUs (AMD EPYC).", "phonopy, phonon density of states from given force constants (10 atoms): 3 s on 4 vCPUs (AMD EPYC).", "Together these used 10 vCPU-hours."]}}